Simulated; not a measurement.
{"formula": "Zr2CuSb3", "space_group": "P-4m2", "property": "orbital make-up of the electronic states", "method": {"name": "r²SCAN, with Löwdin's projections of the states", "program": "our DFT code", "known_error": "In our tests on 61 crystals, our DFT code and VASP agreed within 0.05 eV on a centre and 1 point on a share nine times in ten, but another choice of orbitals often changes a share by 10 to 60% of itself, and typically moves a centre by 0.1 eV, or by 0.3 for an early metal's d and 0.7 for a metal's p."}, "notes": ["Our DFT code projects the states on free atoms' orbitals, made orthogonal by Löwdin's method, and our own script averages over energy, so counts and shares are approximate.", "A shell's centre is the mean energy of the middle 80% of its filled states, over all its element's atoms, and its marks are the means around their 10% and 90% points. Its count includes its share of the bonds, so a formally empty shell has one too.", "Energies are from the Fermi level, and states are counted down to −12 eV, or −17 for Zr 4d, Sb 5s and Sb 5p. A shell may have gaps between its marks, so its centre is a mean and needn't be a level. Weight in a distant band can pull a mark far out, and the centre too.", "Densities of states are of both spins, and are converged to about 5%, except beside narrow peaks and in dips. Those at the Fermi level are averaged over about 0.1 eV, so beside a steep edge they take in its tail.", "The rest of the states lies in shells that aren't named, such as most elements' outer s, or in no orbital, as between the atoms. Most metals' empty p shells aren't projected on, so their neighbours' counts and shares take in part of that weight.", "These states are calculated without spin–orbit coupling, which would split Sb 5p."], "values": {"filled_shells": {"Zr 4d": {"electrons_per_atom": 3.2, "centre_eV": -2.13, "lower_mark_eV": -6.5, "upper_mark_eV": -0.4}, "Cu 3d": {"electrons_per_atom": 9.7, "centre_eV": -2.97, "lower_mark_eV": -3.8, "upper_mark_eV": -2.0}, "Sb 5s": {"electrons_per_atom": 1.6, "centre_eV": -9.4, "lower_mark_eV": -10.7, "upper_mark_eV": -6.1}, "Sb 5p": {"electrons_per_atom": 3.6, "centre_eV": -2.76, "lower_mark_eV": -5.2, "upper_mark_eV": -0.9}}, "states_at_the_fermi_level_per_eV_per_atom": 0.45, "mean_states_per_eV_per_atom_in_ranges_from_the_fermi_level": {"−1.5 to 0 eV": 0.68, "−0.3 to 0 eV": 0.43, "0 to 0.3 eV": 0.57, "0 to 1.5 eV": 0.47}, "shares_at_the_fermi_level_percent": {"Zr 4d": 58, "Sb 5p": 25, "Cu 3d": 5, "Sb 5s": 1, "the rest": 11}, "states_at_the_fermi_level_per_eV_per_atom_of_its_element": {"Zr 4d": 0.78, "Cu 3d": 0.13, "Sb 5s": 0.007, "Sb 5p": 0.22}}, "structure": {"cell": {"a": 3.926, "c": 8.633}, "sites": [["Zr", "2g", 0, 0.5, 0.2634], ["Cu", "1a", 0, 0, 0], ["Sb", "1b", 0.5, 0.5, 0], ["Sb", "2g", 0, 0.5, 0.6232]], "relaxed_in": "r²SCAN", "starting_structure": "a measured one from the Crystallography Open Database"}, "ground_state": {"method": "r²SCAN", "program": "our DFT code", "energy_above_hull_meV_per_atom": 65, "magnetic_order": "none"}, "notes_on_the_results": {"notes": ["Within 1.5 eV of the Fermi level the density of states, per eV and atom and averaged over about 0.1 eV, is highest (1.09) at −1.25 eV. Within 1.5 eV of the Fermi level it is lowest (0.26) at +1.00 eV."]}, "run_times": {"this_property": ["Our DFT code, r²SCAN single point with density of states (6 atoms, 324 k-points, 2,312-point k-mesh for the density of states): 39 s on 4 vCPUs (AMD EPYC)."]}}